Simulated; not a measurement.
{"series": "Knocking atoms off hydroxylated wurtzite ZnO(0001), with 5.6 bridging OH per nm², along the normal", "what_changes": "the kicked atoms", "about": "These values are gathered from the members' own records, and the series may have further members that aren't given here. A pair of members is compared in the methods that have both. The methods disagree on it if two put it in opposite orders, each by more than any stated margin, and it's otherwise too close to tell if one is within that margin. Signs are counted likewise. A percentage is null where the mean size is within the margin. Agreement between methods doesn't show that they're right.", "quantities": [{"quantity": "the least kick that takes it off, in eV", "methods_and_checks": ["Molecular dynamics in r²SCAN in VASP, on few k-points, with each threshold found to within 3%. Where surfaces are compared, each has one site, chosen for its few bonds to the host, and beside a foreign atom if any is. It needn't be the easiest site. A group's atoms all get the same velocity, and the threshold for a recoil of just one of them could be quite different. A sample was searched again in other functionals. Three thresholds in r²SCAN were checked against electron-beam damage. A threshold's largest part is the energy to free an atom, which was checked by 24 elements' cohesive energies, without zero-point or spin–orbit terms. In r²SCAN those are a mean of 0.36 eV (6%) off, and the differences between elements 0.51 eV (25%), of which 94% have the right sign. The three thresholds meet the marks that were set beforehand, and those differences miss theirs, of 20%. Neither check has a surface of this sort, so it's unchecked."], "members": [{"member": "OH from atom 107, with 3 bonds to Zn", "note": "Its own record lists doubts.", "r²SCAN": 4.3}, {"member": "Zn from atom 96, with 4 bonds to O", "note": "Zn(OH) leaves. Its own record lists doubts.", "r²SCAN": 12.0}]}, {"quantity": "the frozen removal energy, in eV", "methods_and_checks": ["In VASP, on few k-points. The energy to take the kicked atoms far away with every atom frozen, theirs and the slab's, as single points on the r²SCAN structure. The slab and the free atoms are each neutral, and each the lowest that a few starting spins led to. The other methods start from r²SCAN's electronic states, and only rVV10 has long-range dispersion. Nothing relaxes, so it's more than a desorption energy. It can't be measured."], "members": [{"member": "OH from atom 107, with 3 bonds to Zn", "note": "Its own record lists doubts.", "r²SCAN": 4.3, "r²SCAN+rVV10": 4.38, "PBEsol": 4.23, "RPBE": 3.57, "HSE06": 4.27}, {"member": "Zn from atom 96, with 4 bonds to O", "note": "Its own record lists doubts.", "r²SCAN": 7.73, "r²SCAN+rVV10": 7.97, "PBEsol": 7.36, "RPBE": 5.8, "HSE06": 7.97}], "agreement": {"margin": 0.1, "all methods": {"on_each_member's_sign": {"agree": 2, "disagree": 0}, "on_each_pair's_order": {"agree": 1, "disagree": 0}}, "r²SCAN+rVV10 against r²SCAN": {"on_each_member's_sign": {"agree": 2, "disagree": 0}, "on_each_pair's_order": {"agree": 1, "disagree": 0}, "mean_difference": 0.16, "mean_absolute_difference_as_percent_of_the_mean_size": 2.7, "mean_absolute_difference_in_changes_between_members_as_percent_of_their_mean_size": 4.7}, "PBEsol against r²SCAN": {"on_each_member's_sign": {"agree": 2, "disagree": 0}, "on_each_pair's_order": {"agree": 1, "disagree": 0}, "mean_difference": -0.22, "mean_absolute_difference_as_percent_of_the_mean_size": 3.7, "mean_absolute_difference_in_changes_between_members_as_percent_of_their_mean_size": 8.7}, "RPBE against r²SCAN": {"on_each_member's_sign": {"agree": 2, "disagree": 0}, "on_each_pair's_order": {"agree": 1, "disagree": 0}, "mean_difference": -1.33, "mean_absolute_difference_as_percent_of_the_mean_size": 22.1, "mean_absolute_difference_in_changes_between_members_as_percent_of_their_mean_size": 35.0}, "HSE06 against r²SCAN": {"on_each_member's_sign": {"agree": 2, "disagree": 0}, "on_each_pair's_order": {"agree": 1, "disagree": 0}, "mean_difference": 0.105, "mean_absolute_difference_as_percent_of_the_mean_size": 2.2, "mean_absolute_difference_in_changes_between_members_as_percent_of_their_mean_size": 7.9}}}]}